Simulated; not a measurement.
{"formula": "La3MgPd12", "space_group": "P4/mmm", "property": "orbital make-up of the electronic states", "method": {"name": "r²SCAN, with Löwdin's projections of the states", "program": "our DFT code", "known_error": "In our tests on 61 crystals, our DFT code and VASP agreed within 0.05 eV on a centre and 1 point on a share nine times in ten, but another choice of orbitals often changes a share by 10 to 60% of itself, and typically moves a centre by 0.1 eV, or by 0.3 for an early metal's d and 0.7 for a metal's p."}, "notes": ["Our DFT code projects the states on free atoms' orbitals, made orthogonal by Löwdin's method, and our own script averages over energy, so counts and shares are approximate.", "A shell's centre is the mean energy of the middle 80% of its filled states, over all its element's atoms, and its marks are the means around their 10% and 90% points. Its count includes its share of the bonds, so a formally empty shell has one too.", "Energies are from the Fermi level, and states are counted down to −12 eV, or −17 for La 5d. A shell may have gaps between its marks, so its centre is a mean and needn't be a level. Weight in a distant band can pull a mark far out, and the centre too.", "Densities of states are of both spins, and are converged to about 5%, except beside narrow peaks and in dips. Those at the Fermi level are averaged over about 0.1 eV, so beside a steep edge they take in its tail.", "The rest of the states lies in shells that aren't named, such as most elements' outer s, or in no orbital, as between the atoms. Most metals' empty p shells aren't projected on, so their neighbours' counts and shares take in part of that weight.", "The d shell of La is wide enough to take in part of the neighbours' states, so its weight in the filled states and at the Fermi level can be too high.", "The f shell of La is empty in the free atom, so its count is mixed in from other states, and its weight in the filled states and at the Fermi level depends much on the projection."], "values": {"filled_shells": {"La 5d": {"electrons_per_atom": 2.2, "centre_eV": -2.93, "lower_mark_eV": -4.4, "upper_mark_eV": -0.7}, "La 4f": {"electrons_per_atom": 0.3, "centre_eV": -2.36, "lower_mark_eV": -3.8, "upper_mark_eV": -1.0}, "Pd 4d": {"electrons_per_atom": 9.3, "centre_eV": -2.54, "lower_mark_eV": -4.0, "upper_mark_eV": -1.0}}, "states_at_the_fermi_level_per_eV_per_atom": 0.47, "mean_states_per_eV_per_atom_in_ranges_from_the_fermi_level": {"−1.5 to 0 eV": 1.04, "−0.3 to 0 eV": 0.68, "0 to 0.3 eV": 0.3, "0 to 1.5 eV": 0.19}, "shares_at_the_fermi_level_percent": {"Pd 4d": 57, "La 5d": 15, "La 4f": 1, "the rest": 27}, "states_at_the_fermi_level_per_eV_per_atom_of_its_element": {"La 5d": 0.38, "La 4f": 0.027, "Pd 4d": 0.35}}, "structure": {"cell": {"a": 4.178, "c": 16.264}, "sites": [["La", "1a", 0, 0, 0], ["La", "2g", 0, 0, 0.2618], ["Mg", "1b", 0, 0, 0.5], ["Pd", "1c", 0.5, 0.5, 0], ["Pd", "1d", 0.5, 0.5, 0.5], ["Pd", "2h", 0.5, 0.5, 0.2576], ["Pd", "4i", 0, 0.5, 0.1291], ["Pd", "4i", 0, 0.5, 0.3887]], "relaxed_in": "r²SCAN", "starting_structure": "a calculated one from the Alexandria database"}, "ground_state": {"method": "r²SCAN", "program": "our DFT code", "energy_above_hull_meV_per_atom": 15, "magnetic_order": "none"}, "notes_on_the_results": {"notes": ["Within 1.5 eV of the Fermi level the density of states, per eV and atom and averaged over about 0.1 eV, is highest (1.87) at the lower end of that range. Within 1.5 eV of the Fermi level it is lowest (0.13) at +1.20 eV."]}, "run_times": {"this_property": ["Our DFT code, r²SCAN single point with density of states (16 atoms, 243 k-points, 1,024-point k-mesh for the density of states): 28 s on 16 vCPUs (AMD EPYC)."]}}